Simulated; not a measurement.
{"formula": "Y5O4(TeO3)2Cl3", "space_group": "C2/m", "property": "relaxed structure and formation energy", "method": {"name": "r²SCAN", "program": "dft", "known_error": "On oxides and halides in our tests, it missed measured formation enthalpies by 0.07 eV per atom and volumes by 1% on average. Its competing phases and elements may have used any of our builds. Put on one zero, their energies agreed within 0.13 meV per atom in nine of ten, but about one magnetic run in fifty ended in another state."}, "notes": ["A learned potential took the relaxation's first steps, and DFT finished it. No distortion of lower symmetry was looked for, except any that an order of spins or orbitals brings, so the crystal may be unstable against one.", "The values with spin–orbit coupling rest on a further run, with no atom moved. All the others leave it out.", "The hull is built from a list of measured and predicted phases of these elements, in the same method. Most of those were relaxed by a learned potential and then loosely by DFT, which in a few left the potential's cell as it was.", "In our tests the cohesive energies of 22 transition metals missed by 0.4 eV per atom on average, and a compound carries its elements' errors in proportion.", "A label such as Y1 counts that element's sites, in the structure's order.", "The formation energy is relative to hcp Y (ferromagnetic in r²SCAN, unlike the real metal; the moments lower that metal by about 40 meV per Y atom), trigonal Te, Cl₂ molecules and O₂ molecules.", "Our list of phases has no other structure of this formula, so none was compared.", "The gap in r²SCAN is typically 20 to 30% too narrow, by our tests."], "structure": {"cell": {"a": 12.105, "b": 5.534, "c": 10.001, "beta": 90.47}, "sites": [["Y", "2a", 0, 0, 0], ["Y", "4i", 0.2888, 0, 0.9], ["Y", "4i", 0.4049, 0, 0.2237], ["Te", "4i", 0.0907, 0, 0.3305], ["Cl", "2d", 0, 0.5, 0.5], ["Cl", "4i", 0.1629, 0, 0.657], ["O", "4i", 0.238, 0, 0.293], ["O", "8j", 0.0587, 0.2447, 0.2013], ["O", "8j", 0.1439, 0.2533, 0.9426]], "relaxed_in": "r²SCAN", "before_relaxation": {"source": "a guess, made by putting other elements into another crystal's structure, and relaxing or resizing it with learned potentials", "space_group": "C2/m", "cell": {"a": 12.138, "b": 5.528, "c": 10.027, "beta": 90.29}, "sites": [["Y", "2a", 0, 0, 0], ["Y", "4i", 0.2887, 0, 0.8994], ["Y", "4i", 0.4045, 0, 0.2224], ["Te", "4i", 0.0897, 0, 0.3303], ["Cl", "2d", 0, 0.5, 0.5], ["Cl", "4i", 0.1606, 0, 0.6564], ["O", "4i", 0.2371, 0, 0.2896], ["O", "8j", 0.0577, 0.2454, 0.2002], ["O", "8j", 0.1442, 0.2534, 0.9432]]}}, "values": {"formation_energy_eV_per_atom": -2.911, "energy_above_hull_meV_per_atom": 0, "cohesive_energy_eV_per_atom": 5.78, "band_gap_eV": 3.99, "gap_is_direct": false, "least_direct_gap_eV": 4.15, "density_g_per_cm3": 4.79, "volume_Å3_per_atom": 16.75, "magnetic_order": "none", "formation_energy_with_spin_orbit_eV_per_atom": -2.905, "band_gap_with_spin_orbit_eV": 3.96, "least_direct_gap_with_spin_orbit_eV": 4.12, "dimensions_of_bonding": 3, "is_polar": false, "nearest_neighbours_Å": {"Te–O": 1.82, "Y–O": 2.14, "Y–Cl": 2.86}, "neighbours": {"Y1": "8 O (4 at 2.31 and 4 at 2.52 Å) [YO₈ cube]", "Y2": "6 O (2 at 2.23, 2 at 2.29 and 2 at 2.54 Å) and 1 Cl at 2.86 Å [2 more O at 3.39 Å]", "Y3": "5 O (1 at 2.14, 2 at 2.23 and 2 at 2.35 Å) and 3 Cl (1 at 2.98 and 2 at 3.13 Å)", "Te": "3 O (1 at 1.82 and 2 at 1.91 Å) and 1 Cl at 3.07 Å [TeO₃ trigonal pyramid]", "Cl1": "2 Y at 2.98 Å (180° apart)", "Cl2": "3 Y (1 at 2.86 and 2 at 3.13 Å) and 1 Te at 3.07 Å", "O1": "1 Te at 1.82 Å and 1 Y at 2.14 Å", "O2": "1 Te at 1.91 Å and 3 Y (1 at 2.35, 1 at 2.52 and 1 at 2.54 Å)", "O3": "4 Y (2 at 2.23, 1 at 2.29 and 1 at 2.31 Å)"}, "shortest_distances_of_other_pairs_Å": {"Y–Y": 3.52}, "lowest_mixture_of_other_formulas": [{"formula": "Y3O2(TeO3)2Cl", "space_group": "Pnma", "share_of_atoms": 0.7, "formation_energy_eV_per_atom": -2.684, "structure_is_by_analogy": true}, {"formula": "YOCl", "space_group": "R-3m", "share_of_atoms": 0.3, "formation_energy_eV_per_atom": -3.442, "structure_is_from": "the Materials Project"}], "energy_above_that_mixture_meV_per_atom": 0}, "notes_on_the_results": {"notes": ["Through its 8 O, Y1 shares edges with 10 Y and 2 Te. Through its 1 Cl and 6 O, Y2 shares edges with 9 Y, and corners with 3 Te. Through its 3 Cl and 5 O, Y3 shares edges with 6 Y and 2 Te, and corners with 3 Y and 1 Te. Through its 1 Cl and 3 O, Te shares edges with 3 Y, and corners with 4 Y.", "The relaxed crystal is itself among the listed phases, one built by analogy with a form of Nd₅Te₂Cl₃O₁₀.", "No moments survive from a start with parallel spins.", "The band gap is indirect, from Γ to a point near k = (0.11, 0.52, −0.49). The least direct gap lies at a point near k = (0.07, 0.52, −0.46). Here k is in the reciprocal axes of the conventional cell."]}, "run_times": {"relaxation_and_ground_state": ["The learned potential PET-MAD, first guess at the structure, which DFT may not use (20 atoms): 12 s on 4 vCPUs (Intel Xeon).", "r²SCAN single point, 2 runs (20 atoms): 13 s (16 k-points) and 28 s (30 k-points, spin-polarised) on 4 vCPUs (Intel Xeon).", "r²SCAN single point (20 atoms, 108 k-points): 20 s on 16 vCPUs (Intel Xeon).", "r²SCAN relaxation (20 atoms, 30 k-points, 6 steps): 10 s on 16 vCPUs (Intel Xeon).", "r²SCAN single point with band energies, 3 runs (20 atoms, 30 k-points): from 8 s (bands at 39 k-points) to 13 s (bands at 64 k-points) on 16 vCPUs (Intel Xeon), summing to 31 s.", "r²SCAN+SOC single point with band energies (20 atoms, 16 k-points, bands at 12 k-points): 27 s on 16 vCPUs (Intel Xeon).", "Together these used 27 vCPU-minutes."]}}